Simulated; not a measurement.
{"formula": "Mn2WO5", "space_group": "C2/c", "property": "dielectric response", "method": {"name": "r²SCAN+U (U = 1.7 eV on Mn and 3 eV on W) finite displacements for the vibrations and the Born charges, by forces and Berry phases, and HSE06 perturbation theory for the electronic permittivity, at 0 K, in its magnetic order", "program": "dft", "known_error": "In our tests of this method on magnetic insulators in which HSE06 gave a value, most of them with a U, the electronic permittivity was typically 5% from the measured one (12 crystals, whose mean errors reached 10%), and the static one typically 7% (15, many measured at room temperature, whose mean errors reached 21%)."}, "notes": ["Perturbation theory here doesn't take r²SCAN with spin, so the electronic permittivity is HSE06's, on the same structure.", "The indices and the reflectance, at normal incidence, hold well below the gap and above the vibrations, and the polarisability is by Clausius and Mossotti's relation. A single permittivity is a mean over directions, and the single index and the reflectance follow from the mean electronic permittivity. The principal indices are listed lowest first, and the birefringence is their spread.", "Tensors have x along a and y in the plane of a and b, and a Born tensor is that of the atom at its site's listed position, with a row for each direction of the field. An element's sites are numbered in the structure's order.", "The listed frequencies are harmonic, at Γ and transverse, with each degenerate set given once, and a negative one is imaginary. Stability away from Γ wasn't calculated.", "The values leave out spin–orbit coupling.", "The remaining notes are on the crystal's structure and ground state.", "In our tests on oxides of divalent Mn or Ni, the gap in r²SCAN with a U was mostly too narrow, by up to 1.8 eV.", "r²SCAN+U can choose the wrong magnetic order, or give one to a crystal that really has none."], "caution": "Some of these results are doubtful; see the notes after them.", "structure": {"cell": {"a": 10.829, "b": 5.187, "c": 7.274, "beta": 111.72}, "sites": [["Mn", "8f", 0.1435, 0.4982, 0.2555], ["W", "4a", 0, 0, 0], ["O", "4e", 0, 0.8436, 0.25], ["O", "8f", 0.0801, 0.3092, 0.4614], ["O", "8f", 0.1698, 0.1469, 0.1366]], "relaxed_in": "r²SCAN+U (U = 1.7 eV on Mn and 3 eV on W)", "starting_structure": "a calculated one from the Alexandria database"}, "values": {"static_permittivity": null, "electronic_permittivity": 4.99, "ionic_permittivity": null, "refractive_index": 2.23, "principal_refractive_indices": [2.183, 2.231, 2.286], "birefringence": 0.103, "reflectance_below_the_gap": 0.146, "electronic_polarisability_Å3_per_formula_unit": 12.9, "static_permittivity_tensor": null, "electronic_permittivity_tensor": [[4.92, 0, 0.09], [0, 5.23, 0], [0.09, 0, 4.82]], "born_charges_e": [{"site": "Mn", "mean": 2.57, "tensor": [[2.48, 0.33, 0.18], [0.09, 2.83, -0.31], [0.16, 0.25, 2.4]]}, {"site": "W", "mean": 7.91, "tensor": [[7.43, 0.5, -0.33], [-0.56, 7.75, 0.19], [-0.07, -0.32, 8.55]]}, {"site": "O1", "mean": -2.95, "tensor": [[-1.78, 0, 1.58], [0, -2.29, 0], [1.47, 0, -4.79]]}, {"site": "O2", "mean": -2.55, "tensor": [[-2.0, -1.13, 0.32], [-1.18, -3.57, 0.12], [0.3, 0.42, -2.09]]}, {"site": "O3", "mean": -2.49, "tensor": [[-3.31, -0.53, -1.12], [-0.58, -1.99, -0.53], [-1.16, -0.7, -2.18]]}], "infrared_active_frequencies_cm-1": [-108, 93, 115, 126, 155, 157, 169, 194, 196, 219, 251, 256, 289, 300, 345, 357, 378, 417, 452, 538, 565, 586, 622, 657], "permittivity_that_each_adds": null, "other_optical_frequencies_cm-1": [83, 119, 142, 154, 207, 210, 233, 268, 274, 306, 329, 352, 427, 463, 492, 520, 634, 637, 642, 793, 839], "highest_polar_longitudinal_frequency_cm-1": 775}, "ground_state": {"method": "r²SCAN+U", "program": "dft", "energy_above_hull_meV_per_atom": 50, "magnetic_order": "antiferromagnetic"}, "notes_on_the_results": {"notes": ["The static permittivity is too unsure to count as a result. A vibration at Γ is imaginary, at 108i cm⁻¹, so in r²SCAN+U the crystal would distort, unless zero-point motion or heat holds it. The ions' response holds only at a minimum. Moving the atoms along the vibration at 108i cm⁻¹ would lower the space group to Cc. From the electrons and the real vibrations alone, the static permittivity would be 33.0 along b, and from 18.3 to 28.1 in the plane of a and c, with a mean of 26.5. That leaves out a polar vibration that came out imaginary or at zero, so a real crystal's value may be far higher for a field along that vibration's dipole.", "The lowest optical vibration's kinetic energy is 53% W and 38% O, and the highest one's 100% O.", "By site, the lowest vibration's kinetic energy is 53% W, 20% O3 and 13% O2.", "The structure's symmetry forbids piezoelectricity.", "For comparison, the crystal was relaxed again and calculated wholly in PBEsol, with a U of 3.9 eV on Mn and 6.2 eV on W. Its volume there is 0.3% larger. Its gap on the k-mesh is then 2.09 eV. That gives a mean electronic permittivity of 5.50 and no firm static one, with the lowest vibration at 81i cm⁻¹. That relaxation, and any run in PBEsol with phonons or Berry phases, count in this record's times, but not in its values."]}, "run_times": {"this_property": ["r²SCAN+U finite-difference Γ-point phonons with their ground state (16 atoms, 72 k-points, spin-polarised): 7.0 min on 16 vCPUs (Intel Xeon).", "r²SCAN+U single point with Berry-phase polarisation, 25 runs (16 atoms, 144 k-points, spin-polarised): 18 to 42 s each on 16 vCPUs (Intel Xeon), summing to 12 min.", "HSE06 single point (16 atoms, 30 k-points, spin-polarised): 26 s on 16 vCPUs (AMD EPYC).", "HSE06 DFPT permittivity and Born charges with their ground state (16 atoms, 30 k-points, further k-points of its own for the field's response, spin-polarised): 7.9 min on 32 vCPUs (Intel Xeon).", "PBEsol+U single point (16 atoms, 60 k-points, spin-polarised): 18 s on 4 vCPUs (Intel Xeon).", "PBEsol+U single point (16 atoms, 200 k-points, spin-polarised): 17 s on 16 vCPUs (Intel Xeon).", "PBEsol+U relaxation (16 atoms, 60 k-points, spin-polarised, 5 steps): 9 s on 16 vCPUs (Intel Xeon).", "PBEsol+U single point with band energies, 2 runs (16 atoms, 200 k-points, spin-polarised): 12 s (bands at 14 k-points) and 26 s (bands at 152 k-points) on 16 vCPUs (Intel Xeon).", "PBEsol+U DFPT Γ-point phonons, permittivity and Born charges with their ground state (16 atoms, 72 k-points, further k-points of its own for the field's response, spin-polarised): 2.4 min on 16 vCPUs (Intel Xeon).", "Together these used 10 vCPU-hours."]}}